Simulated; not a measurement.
{"formula": "Li2CeTeO6", "space_group": "R-3", "property": "relaxed structure and formation energy", "method": {"name": "r²SCAN", "program": "dft", "known_error": "On oxides and halides in our tests, it missed measured formation enthalpies by 0.07 eV per atom and volumes by 1% on average. Its competing phases and elements may have used any of our builds. Put on one zero, their energies agreed within 0.13 meV per atom in nine of ten, but about one magnetic run in fifty ended in another state."}, "notes": ["A learned potential took the relaxation's first steps, and DFT finished it. No distortion of lower symmetry was looked for, except any that an order of spins or orbitals brings, so the crystal may be unstable against one.", "The values with spin–orbit coupling rest on a further run, with no atom moved. All the others leave it out.", "The hull is built from a list of measured and predicted phases of these elements, in the same method. Most of those were relaxed by a learned potential and then loosely by DFT, which in a few left the potential's cell as it was.", "The formation energy is relative to bcc Li, fcc Ce, trigonal Te and O₂ molecules.", "Our list of phases has no other structure of this formula, so none was compared.", "The gap in r²SCAN is typically 20 to 30% too narrow, by our tests."], "values": {"formation_energy_eV_per_atom": -2.261, "energy_above_hull_meV_per_atom": 30, "cohesive_energy_eV_per_atom": 4.91, "band_gap_eV": 2.07, "gap_is_direct": true, "least_direct_gap_eV": 2.07, "density_g_per_cm3": 5.29, "volume_Å3_per_atom": 11.86, "magnetic_order": "none", "formation_energy_with_spin_orbit_eV_per_atom": -2.256, "band_gap_with_spin_orbit_eV": 1.99, "least_direct_gap_with_spin_orbit_eV": 2.0, "dimensions_of_bonding": 3, "is_polar": false, "nearest_neighbours_Å": {"Te–O": 1.93, "Li–O": 1.96, "Ce–O": 2.26}, "neighbours": {"Li": "6 O (3 at 1.96 and 3 at 2.37 Å) [LiO₆ octahedron, uneven bonds, angles 76 to 112°]", "Ce": "6 O at 2.26 Å [CeO₆ octahedron, angles 83 to 97°]", "Te": "6 O at 1.93 Å [TeO₆ octahedron]", "O": "1 Te at 1.93 Å, 2 Li at 1.96 and 2.37 Å and 1 Ce at 2.26 Å"}, "shortest_distances_of_other_pairs_Å": {"Li–Ce": 3.09, "Li–Li": 3.17}, "lowest_mixture_of_other_formulas": [{"formula": "Li2TeO4", "space_group": "P4_122", "share_of_atoms": 0.7, "formation_energy_eV_per_atom": -1.68, "structure_is_from": "the Materials Project"}, {"formula": "CeO2", "space_group": "Fm-3m", "share_of_atoms": 0.3, "formation_energy_eV_per_atom": -3.718, "structure_is_from": "the Materials Project"}], "energy_above_that_mixture_meV_per_atom": 30}, "structure": {"cell": {"a": 5.179, "c": 15.318}, "sites": [["Li", "6c", 0, 0, 0.2015], ["Ce", "3a", 0, 0, 0], ["Te", "3b", 0, 0, 0.5], ["O", "18f", 0.0165, 0.3717, 0.238]], "relaxed_in": "r²SCAN", "before_relaxation": {"source": "a calculated one from the Alexandria database", "space_group": "R-3", "cell": {"a": 5.259, "c": 15.388}, "sites": [["Li", "6c", 0, 0, 0.2016], ["Ce", "3a", 0, 0, 0], ["Te", "3b", 0, 0, 0.5], ["O", "18f", 0.0148, 0.3742, 0.2384]]}}, "notes_on_the_results": {"notes": ["Through its 6 O, Li shares a face with 1 Ce, edges with 3 Li and 3 Te, and corners with 3 Ce. Through its 6 O, Ce shares faces with 2 Li, and corners with 6 Li and 6 Te. Through its 6 O, Te shares edges with 6 Li, and corners with 6 Ce.", "No moments survive from a start with parallel spins.", "The band gap is direct, at the zone-boundary point k = (0.5, 0, 0.5). The conduction bands are as low at the zone-boundary point k = (0, 0.5, 1), to within 0.01 eV. Here k is in the reciprocal axes of the conventional cell."]}, "run_times": {"relaxation_and_ground_state": ["The learned potential PET-MAD, first guess at the structure, which DFT may not use (10 atoms): 9 s on 4 vCPUs (AMD EPYC).", "r²SCAN single point, 3 runs (10 atoms): from 5 s (4×4×4 k-mesh) to 8 s (7×7×7 k-mesh) on 4 vCPUs (Intel Xeon), summing to 21 s.", "r²SCAN relaxation (10 atoms, 98 k-points, 6 steps): 16 s on 4 vCPUs (Intel Xeon).", "r²SCAN single point with band energies, 3 runs (10 atoms, 98 k-points): from 6 s (bands at 30 k-points) to 11 s (bands at 92 k-points) on 4 vCPUs (Intel Xeon), summing to 24 s.", "r²SCAN+SOC single point with band energies (10 atoms, 4×4×4 k-mesh, bands at 10 k-points): 10 s on 4 vCPUs (Intel Xeon).", "Together these used 5.3 vCPU-minutes."]}}